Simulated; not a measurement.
{"formula": "BaCaMgSbP", "space_group": "Cmc2_1", "property": "point defect", "of": {"defect": "La on Ba's site"}, "method": {"name": "r²SCAN+rVV10 supercell at one k-point, searched from several starting structures in PBEsol, corrected for its size, and set against HSE06's band edges", "program": "VASP 6.6.1, with our DFT code for the band edges and the permittivity, and pydefect 0.10.1 for the correction"}, "notes": ["Charges from +1 to −1 were calculated, in a supercell of 50 atoms whose images lie 11.8 Å apart. There, at one mean-value k-point, away from Γ, VASP relaxed ten defect structures with PBEsol, and then, with r²SCAN+rVV10, the best at each charge that the defect held. A relaxation stops, often at its first step in the second functional, once it is predicted to gain under 4 meV more in the first or 8 meV in the second, and that gain is counted. One that runs out of steps may have up to 50 meV left. The size correction (after Kumagai and Oba) uses a static permittivity of 13.8 to 16.6 by axis.", "Only the nearest neighbours are listed, so longer bonds may be left out.", "The remaining notes are on the crystal's structure and ground state.", "Without spin–orbit coupling, a narrow gap in r²SCAN+rVV10 of a compound of Sb, Te, Hg or Tl can be too wide as well as too narrow."], "caution": "Some of these results are doubtful; see the notes after them.", "structure": {"cell": {"a": 4.514, "b": 17.364, "c": 7.668}, "sites": [["Ba", "4a", 0, 0.2166, 0], ["Ca", "4a", 0, 0.0333, 0.3654], ["Mg", "4a", 0, 0.4073, 0.1951], ["Sb", "4a", 0, 0.4344, 0.5741], ["P", "4a", 0, 0.1574, 0.6087]], "relaxed_in": "r²SCAN+rVV10", "starting_structure": "a calculated one from the Open Quantum Materials Database"}, "values": {"host_band_gap_eV": 1.3, "stable_charges": [1, 0], "transition_levels": [{"charges": "+1/0", "above_valence_band_eV": 1.28, "below_conduction_band_eV": 0.02, "kind": "shallow donor"}], "formation_energy_with_fermi_level_at_valence_band_top_eV": {"+1": -0.44, "0": 0.84}, "formation_energy_with_fermi_level_in_mid_gap_eV": 0.21, "growth_for_these_energies": {"favours_the_defect": "most", "chemical_potentials_from_elements_at_0_K_eV": {"La": -1.07, "Ba": -0.67}, "in_equilibrium_with": ["the phases into which the crystal would decompose, in its place", "solid BaCaMgP₂ from OQMD", "solid BaCaMgSb₂ (structure by analogy)", "solid Ba₂Mg₁₇ from the Materials Project", "solid LaP from the Materials Project", "solid BaCa₂Sb₂ (structure by analogy)", "solid CaMg₂P₂ (structure by analogy)"]}}, "ground_state": {"method": "r²SCAN+rVV10", "program": "our DFT code", "energy_above_hull_meV_per_atom": 21, "magnetic_order": "none"}, "notes_on_the_results": {"notes": ["Aligned by the mean electrostatic potential, HSE06's valence-band top lies 0.21 eV below r²SCAN+rVV10's, and its conduction-band bottom 0.09 eV above r²SCAN+rVV10's, whose gap is 1.00 eV with the supercell's settings. These values leave out spin–orbit coupling, which narrows the ground state's gap by 0.08 eV. Unless it is said below, a deep level stays put while those edges move, so its depth changes by that edge's shift.", "The level (+1/0) is shallow: no deeper state of its electron was found by a search that began in PBEsol, and a hydrogen-like model with a calculated band mass of 0.35 free-electron masses binds it by roughly 0.02 eV.", "At a charge of +1, it has 3 P at 2.92 to 3.09 Å, 2 Sb at 3.36 Å and 1 Mg at 3.64 Å, where Ba had 3 P at 3.17 to 3.25 Å, 2 Sb at 3.51 Å and 1 Mg at 3.63 Å.", "These energies put the crystal 21 meV per atom above its competing phases of other formulas, which is within the functional's error, so it is taken as level with them, which narrows the chemical potentials' range or fixes them.", "Where La has a partly filled d or f shell, its levels are less sure, since r²SCAN misplaces such a shell. At a charge of −1 the extra electrons spread widely from each of the search's usual starting structures that settled in PBEsol, whose conduction band lies too low. So four distorted starting structures were relaxed again at a k-point where that band lies 0.14 eV higher. None gave a settled structure with those electrons localised in the gap. A DX centre isn't ruled out.", "With the Fermi level at the valence-band top, the formation energy is 2.83 eV at a charge of −1. By these runs that charge is never stable, and in a larger cell the defect may not keep it.", "With the Fermi level less than 0.44 eV above the valence-band top its energy is below zero, so it would form until it had pushed the Fermi level back."], "on_the_method": {"known_error": "Twenty donors' levels were 0.15 eV from measured ones on average, but the seven deeper than 0.1 eV were 0.4 off and the worst 1.4; formation energies were 0.5 eV off for Schottky and Frenkel pairs, nearly all in halides, and a like calculation of neutral oxygen vacancies was 0.8 eV off."}}, "run_times": {"this_property": ["Our DFT code, r²SCAN single point, 2 runs (10 atoms): 9 s (36 k-points) and 18 s (160 k-points) on 4 vCPUs (AMD EPYC).", "Our DFT code, r²SCAN single point with band energies, 2 runs (10 atoms, 36 k-points): 15 s (bands at 17 k-points) and 26 s (bands at 62 k-points) on 4 vCPUs (AMD EPYC).", "Our DFT code, HSE06 single point with band energies (10 atoms, 48 k-points, bands at 1 k-point): 1.9 min on 16 vCPUs (Intel Xeon).", "Our DFT code, r²SCAN single point with band energies (10 atoms, 80 k-points, bands at 4 k-points): 23 s on 4 vCPUs (Intel Xeon).", "Our DFT code, r²SCAN DFPT Γ-point phonons, permittivity and Born charges with their ground state (10 atoms, 80 k-points, 270-point k-mesh for the density and further k-points of its own for the field's response): 2.5 min on 16 vCPUs (Intel Xeon).", "pydefect, finite-size charge corrections, 10 runs: 1 to 3 s each on 4 vCPUs (AMD EPYC), summing to 18 s.", "Its runs, timed or not, include those on the perfect crystal, and any on an element, but not those behind its hull of competing phases."]}}